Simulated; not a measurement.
{"formula": "Mg3AlSb3", "space_group": "Pnma", "property": "refractive index and optical absorption", "method": {"name": "r²SCAN by independent particles, moved to HSE06's gap, without excitons, local fields, phonons or spin–orbit coupling", "program": "dft", "known_error": "In our tests on 54 crystals with direct gaps over 1.2 eV, it missed the refractive index measured below the gap by 3% on average, while Abbe numbers were about a quarter too high, and absorption near the edge was often only half the measured."}, "notes": ["If p, d or f levels of Sb form a band edge, spin–orbit coupling mixes them, which can brighten a weak or forbidden transition, though not one that parity forbids."], "caution": "The crystal's structure or ground state is in some doubt; see the notes after the results.", "structure": {"cell": {"a": 11.888, "b": 4.241, "c": 13.868}, "sites": [["Mg", "4c", 0.0563, 0.25, 0.1028], ["Mg", "4c", 0.2605, 0.25, 0.2839], ["Mg", "4c", 0.3363, 0.25, 0.0033], ["Al", "4c", 0.0621, 0.25, 0.7044], ["Sb", "4c", 0.0446, 0.25, 0.3692], ["Sb", "4c", 0.116, 0.25, 0.8931], ["Sb", "4c", 0.2686, 0.25, 0.6259]], "relaxed_in": "r²SCAN", "starting_structure": "a guess, made by putting other elements into another crystal's structure, and relaxing or resizing it with learned potentials"}, "values": {"refractive_index_at_long_wavelengths": 4.02, "electronic_permittivity": 16.1, "refractive_index_at_589_nm": 4.97, "refractive_index_at_589_nm_by_polarisation": {"along a": 5.16, "along b": 4.7, "along c": 5.06}, "birefringence_at_long_wavelengths": 0.242, "birefringence_at_589_nm": 0.461, "abbe_number": null, "onset_of_direct_absorption_at_1_per_μm_eV": 1.23, "onset_above_band_gap_eV": 1.01, "onset_of_direct_absorption_at_10_per_μm_eV": 1.56, "direct_absorption_at_589_nm_per_μm": 28, "efficiency_of_an_ideal_solar_cell_0.5_μm_thick_by_direct_absorption_percent": 1.1}, "ground_state": {"method": "r²SCAN", "program": "dft", "energy_above_hull_meV_per_atom": 104, "magnetic_order": "none"}, "notes_on_the_results": {"notes": ["Every transition is moved up by 0.03 eV, which makes the least direct gap 0.33 eV, as in HSE06. The band gap in HSE06 is 0.22 eV, and without phonons nothing is absorbed between the two.", "The transition across r²SCAN's least direct gap, at Γ, is weak: its Kane energy 2|p|²/m is 0.08 eV, as a mean over polarisations (0.00 along a, 0.25 along b and 0.00 along c). The first transition at that point whose mean Kane energy is 1 eV or more lies 1.70 eV higher.", "Direct absorption that is under 1 per μm, but can still matter in a thick piece, begins at the least direct gap of 0.33 eV.", "The polarisations' onsets lie close together: their spread, from where one reaches 1 per μm to where all do, is 0.07 eV.", "Up to 7 eV, the mean ε₂, smoothed by 0.1 eV, has a peak of 26 at 3.2 eV.", "Light of 589 nm lies above the direct gap, so the index there is the real part of a complex one, which we haven't tested and which can change fast with the wavelength. The mean index doesn't rise from 656 nm to 486, where it is 4.89 and 4.63, so it has no Abbe number.", "Sunlight (AM1.5G) offers 69.0 mA/cm² above the band gap of 0.22 eV, of which a film 500 nm thick on a mirror, with no reflection at its front, absorbs 45.5 by direct transitions. With only the radiative loss of a perfect absorber with that gap, a film's efficiency would be 1.1%.", "The onsets share the error of HSE06's gap. In our tests on 27 semiconductors to which it gave under 1 eV, HSE06 missed the measured gap by 0.2 eV on average.", "The remaining notes are on the crystal's structure and ground state.", "The ground state's band edges weren't searched for again with spin–orbit coupling, so its gap with that may be too wide.", "In r²SCAN, a gap as narrow as this crystal's is often half the real one, or less."]}, "run_times": {"this_property": ["HSE06 single point with band energies, 3 runs (28 atoms, 12 k-points): from 47 s to 59 s (both of those: bands at 4 k-points) on 32 vCPUs, summing to 2.7 min.", "r²SCAN single point with independent-particle optics (28 atoms, 60 k-points, 30-point k-mesh for the optics, 283 bands, k·p interpolation between the k-points): 43 s on 16 vCPUs (AMD EPYC).", "r²SCAN single point with independent-particle optics (28 atoms, 60 k-points, 1 k-point for the optics, 35 empty bands): 18 s on 16 vCPUs (AMD EPYC).", "Together these used 1.7 vCPU-hours."]}}